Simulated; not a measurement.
{"formula": "In2CrS4", "space_group": "Imma", "property": "lattice thermal conductivity", "of": {"temperature_K": 600}, "method": {"name": "the phonons' Boltzmann equation with three-phonon, four-phonon and isotope scattering but none by electrons or spins, and wave-like tunnelling between branches, on forces from r²SCAN", "program": "The DFT code, phono3py 4.13 and FourPhonon 1.3, with our own scripts for the force constants", "known_error": "In our tests near 300 K, some in PBEsol, crystals that were too anharmonic for this method or had imaginary modes came out at 0.3 to 4 times the measured value."}, "notes": ["The crystal is taken as perfectly ordered, and any mixing of its elements on one kind of site, as in a solid solution, would usually lower the conductivity, and greatly if their masses differ widely.", "The forces are those of the antiferromagnetic state that was calculated, at 0 K. Heat that the spins carry is left out, and so is their scattering of phonons. That scattering would lower the lattice's part, above all where the spins are disordered. In r²SCAN the crystal has no gap, or one of under 0.1 eV. Heat that electrons carry, which is most of a good metal's, is left out, and so is their scattering of phonons. In our test, InAs, InSb and black phosphorus, whose calculated gaps are under 0.1 eV, came within 13% of their measured conductivities. Cu, TiC and θ-TaN came within 15% of the lattice's part in published calculations that have that scattering, but W was 4 times as high. Al was about 2 to 3.5 times as high as published even without it. TiN, HfN, TaC and NbC, which were checked for their high values, were 4 to 9 times as high as published lattice parts.", "An element's sites are numbered in the order in which the structure lists them.", "The supercells' electrons are smeared by 0.2 eV, which weakens any anomaly that comes from the Fermi surface.", "Wavevectors q are in the reciprocal axes of the conventional cell.", "The remaining notes are on the crystal's structure and ground state.", "r²SCAN can give a metal moments that are too large, or that the real one lacks, and can choose the wrong order."], "caution": "Some of these results are doubtful; see the notes after them.", "values": {"conductivity_W_per_m_K": null}, "structure": {"cell": {"a": 7.289, "b": 7.524, "c": 11.145}, "sites": [["In", "4a", 0, 0, 0], ["In", "4e", 0, 0.25, 0.6387], ["Cr", "4c", 0.25, 0.25, 0.25], ["S", "8h", 0, 0.0293, 0.2369], ["S", "8i", 0.2463, 0.25, 0.0127]], "relaxed_in": "r²SCAN", "starting_structure": "a calculated one from the Materials Project"}, "ground_state": {"method": "r²SCAN", "program": "dft", "energy_above_hull_meV_per_atom": 45, "magnetic_order": "antiferromagnetic", "kind_of_order_is_decided_in_this_method": false}, "notes_on_the_results": {"notes": ["The conductivity isn't settled, since in displacements as large as thermal motion's at 600 K the cubic forces are 30.2% of the harmonic ones, and we trust force constants of the lattice at rest only up to 30%. Its phonons' widths are on average 4.9% of their frequencies. The fitted force constants give no imaginary phonon.", "The solution itself came to 2.19 W/(m K), as a mean over directions. That and the figures below may be far off, and count as no values. In our tests, crystals that were too anharmonic mostly came out at 0.4 to 0.9 times their measured conductivities, but CuI at 4 times. The force constants were fitted to the forces in 100 randomly displaced supercells, without the long-range forces of Born charges, which need a gap.", "By direction, the solution came to 2.35 W/(m K) along a, 2.39 along b and 1.84 along c.", "The heat capacity is 1.86 MJ/(m³ K). In displacements as large as classical thermal motion's, the cubic forces are 30% of the harmonic ones. The strongest bonds set that figure, which says little of a loosely held atom. Over all the modes, most of which carry little heat, the phonons' widths are on average 4.9% of their frequencies. Four-phonon collisions make 12% of the scattering of those that carry the heat.", "Half of the heat is carried by phonons below 37 cm⁻¹, and nine tenths below 110, in a spectrum that reaches 355. Half is carried by free paths of over 37 nm, in modes that hold 0.43% of the heat capacity. Half is carried by phonons that are faster than 2.4 km/s, and half by those that live longer than 12 ps. These medians follow whichever modes still carry the heat, so more scattering can raise them.", "By frequency, in steps of 20 cm⁻¹ from zero, the shares of the heat are 18, 36, 21, 7, 5, 4, 1, 1 and 1%, with 4% above 180. By branch, counted from the lowest at each wavevector, the first 6 carry 20, 36, 21, 1, 4 and 1%, and the other 36 together 17%.", "These are the 8 modes with the largest shares of the heat on this mesh of 630 wavevectors, each with its number of equivalent wavevectors, its frequency, speed and lifetime, and their joint share: branch 3 at q = (1/9, 0, 0), ×2, 25 cm⁻¹, 4.8 km/s, 49 ps, 3.9%; branch 3 at q = (0, 1/7, 0), ×2, 33 cm⁻¹, 5.1 km/s, 28 ps, 3.4%; branch 2 at q = (1/9, 1/7, 1/5), ×8, 28 cm⁻¹, 2.7 km/s, 36 ps, 3.4%; branch 2 at q = (1/9, 1/7, 0), ×4, 23 cm⁻¹, 2.9 km/s, 55 ps, 3.3%; branch 2 at q = (0, 0, 1/5), ×2, 16 cm⁻¹, 2.6 km/s, 98 ps, 3.0%; branch 2 at q = (0, 1/7, 0), ×2, 17 cm⁻¹, 2.7 km/s, 86 ps, 2.9%; branch 2 at q = (1/9, 0, 0), ×2, 14 cm⁻¹, 2.7 km/s, 110 ps, 2.6%; branch 1 at q = (0, 0, 1/5), ×2, 16 cm⁻¹, 2.6 km/s, 92 ps, 2.6%. The modes nearest Γ also stand for the longer waves that the mesh misses, so their shares, and those of the lowest frequencies, depend on the mesh.", "It would be 13% higher without four-phonon scattering, the same with one isotope of each element, and the same by relaxation times, which treat every collision as resisting the flow. Tunnelling between modes gives 12% of it, or 0.26 W/(m K), which is left out of the shares of the heat above. Our own correction for the longest sound waves, which phono3py's mesh samples poorly, gives 14% of the conductivity. In grains of 100 nm, whose walls scatter every phonon, it is 1.52 W/(m K), or 69% as much. That includes 0.26 W/(m K) of tunnelling, which was calculated again with the walls' scattering added to the modes' widths. Of the heat in those grains, tunnelling aside, half is carried below 48 cm⁻¹ and nine tenths below 143, and the lowest three branches carry 67%. With tunnelling, the conductivity within such a grain is 1.60 W/(m K) along a, 1.71 along b and 1.25 along c. Tunnelling isn't calculated again for the mean values without four-phonon scattering and with one isotope of each element, but is held at 0.26 W/(m K).", "By the fitted force constants, the lowest optical mode at Γ is 64 cm⁻¹, moving the atoms mostly along c, with 81% of its kinetic energy on In (71% on In1) and 15% on S (14% on S1); and the lowest mode of the waves that double the cell, at q = (1/2, 0, 1/2), is 41 cm⁻¹, with 68% of its kinetic energy on In (43% on In1 and 26% on In2) and 25% on S (13% on S2 and 12% on S1). A mode can be low because its atoms are heavy, so these shares needn't show which atom is held most loosely.", "At 600 K its phonons are strongly damped. Heat then also shifts their frequencies, which is left out, and can change the value by a third or more.", "A separate calculation of its harmonic spectrum, by frozen waves, found no imaginary mode at its own wavevectors.", "The remaining notes are on the crystal's structure and ground state.", "Learned potentials relaxed some other structures of this formula and put them higher, and DFT didn't calculate them, so one may still be lower.", "The magnetic order is undecided, since the lowest states are too close to rank with confidence.", "The ground state's bands, in r²SCAN, touch or overlap only slightly, and that functional can close a real gap."]}, "run_times": {"this_property": ["Drawing of randomly displaced supercells: 2 s on 4 vCPUs (Intel Xeon).", "r²SCAN single point, 104 runs (spin-polarised): from 20 s (42 atoms, 24 k-points) to 2.2 min (70 atoms, 30 k-points) on 16 vCPUs (AMD EPYC), summing to 1.9 h.", "phono3py and FourPhonon, phonon Boltzmann transport with three-phonon scattering and randomly sampled four-phonon processes, after a fit of force constants to given forces (14 atoms, 630 three-phonon q-points): 5.6 min on 16 vCPUs (AMD EPYC).", "Together these used 31 vCPU-hours."]}}